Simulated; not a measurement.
{"formula": "RbK3Na2I6", "space_group": "C2/m", "property": "relaxed structure and formation energy", "method": {"name": "r²SCAN+rVV10", "program": "our DFT code"}, "notes": ["A learned potential took the relaxation's first steps, and DFT finished it. No distortion of lower symmetry was looked for, except any that an order of spins or orbitals brings, so the crystal may be unstable against one.", "The values with spin–orbit coupling rest on a further run, with no atom moved. All the others leave it out. In our tests on six compounds, our DFT code and VASP differed by 0.01 eV per atom on average in the coupling's effect on the formation energy.", "The hull is built from a list of measured and predicted phases of these elements, in the same method. Most of those were relaxed by a learned potential and then loosely by DFT, which in a few left the potential's cell as it was.", "A label such as K1 counts that element's sites, in the structure's order.", "The formation energy is relative to bcc Rb, bcc K, bcc Na and solid I₂.", "Our list of phases has no other structure of this formula, so none was compared.", "The gap of a halide in r²SCAN+rVV10 is typically 25 to 35% too narrow, by our tests.", "With spin–orbit coupling a gap in r²SCAN+rVV10 is usually too narrow, so it needn't be nearer the real one than the gap without."], "values": {"formation_energy_eV_per_atom": -1.602, "energy_above_hull_meV_per_atom": 21, "cohesive_energy_eV_per_atom": 2.82, "band_gap_eV": 4.38, "gap_is_direct": true, "least_direct_gap_eV": 4.38, "density_g_per_cm3": 3.45, "volume_Å3_per_atom": 40.54, "magnetic_order": "none", "formation_energy_with_spin_orbit_eV_per_atom": -1.587, "band_gap_with_spin_orbit_eV": 4.06, "least_direct_gap_with_spin_orbit_eV": 4.06, "dimensions_of_bonding": 3, "is_polar": false, "nearest_neighbours_Å": {"Na–I": 3.24, "K–I": 3.38, "Rb–I": 3.51}, "neighbours": {"Rb": "6 I (4 at 3.51 and 2 at 3.53 Å) [RbI₆ octahedron, angles 85 to 95°]", "K1": "6 I (4 at 3.38 and 2 at 3.53 Å) [KI₆ octahedron, angles 85 to 95°]", "K2": "6 I (1 at 3.42, 3 at 3.54 and 2 at 3.57 Å) [KI₆ octahedron, angles 85 to 94°]", "Na": "6 I at 3.24 to 3.35 Å [NaI₆ octahedron, angles 87 to 94°]", "I1": "2 Na at 3.35 Å, 3 K (1 at 3.42 and 2 at 3.57 Å) and 1 Rb at 3.53 Å", "I2": "3 Na (1 at 3.24 and 2 at 3.31 Å) and 3 K (1 at 3.53 and 2 at 3.54 Å)", "I3": "1 Na at 3.32 Å, 3 K (2 at 3.38 and 1 at 3.54 Å) and 2 Rb at 3.51 Å"}, "lowest_mixture_of_other_formulas": [{"formula": "KI", "space_group": "Fm-3m", "share_of_atoms": 0.5, "formation_energy_eV_per_atom": -1.693, "structure_is_from": "the Materials Project"}, {"formula": "NaI", "space_group": "Fm-3m", "share_of_atoms": 0.333, "formation_energy_eV_per_atom": -1.472, "structure_is_from": "the Materials Project"}, {"formula": "RbI", "space_group": "Fm-3m", "share_of_atoms": 0.167, "formation_energy_eV_per_atom": -1.71, "structure_is_from": "the Materials Project"}], "energy_above_that_mixture_meV_per_atom": 21}, "structure": {"cell": {"a": 21.13, "b": 4.844, "c": 9.767, "beta": 103.3}, "sites": [["Rb", "2a", 0, 0, 0], ["K", "2c", 0, 0, 0.5], ["K", "4i", 0.3372, 0, 0.1688], ["Na", "4i", 0.3291, 0, 0.66], ["I", "4i", 0.1713, 0, 0.1038], ["I", "4i", 0.1714, 0, 0.5713], ["I", "4i", 0.4905, 0, 0.736]], "relaxed_in": "r²SCAN+rVV10", "before_relaxation": {"source": "a calculated one from the Alexandria database", "space_group": "C2/m", "cell": {"a": 21.605, "b": 4.953, "c": 9.977, "beta": 103.55}, "sites": [["Rb", "2a", 0, 0, 0], ["K", "2c", 0, 0, 0.5], ["K", "4i", 0.3361, 0, 0.1683], ["Na", "4i", 0.3288, 0, 0.6596], ["I", "4i", 0.1711, 0, 0.1041], ["I", "4i", 0.1721, 0, 0.5713], ["I", "4i", 0.4915, 0, 0.7365]]}}, "notes_on_the_results": {"notes": ["Through its 6 I, Na shares edges with 4 Na. That count leaves out Rb and K.", "No moments survive from a start with parallel spins.", "The band gap is direct, at Γ."], "on_the_method": {"known_error": "On compounds with a large volume per atom in our tests, it missed measured formation enthalpies by 0.06 eV per atom and volumes by 1.7% on average. Its competing phases and elements may have used any of our builds. Put on one zero, their energies agreed within 0.13 meV per atom in nine of ten, but about one magnetic run in fifty ended in another state."}}, "run_times": {"relaxation_and_ground_state": ["The learned potential PET-MAD, first guess at the structure, which DFT may not use (12 atoms): 11 s on 4 vCPUs (AMD EPYC).", "Our DFT code, r²SCAN+rVV10 single point, 2 runs (12 atoms): 10 s (15 k-points) and 24 s (24 k-points, spin-polarised) on 4 vCPUs (Intel Xeon).", "Our DFT code, r²SCAN+rVV10 relaxation, 2 runs (12 atoms): 7 s (96 k-points, 2 steps) and 11 s (24 k-points, 5 steps) on 16 vCPUs.", "Our DFT code, r²SCAN+rVV10 single point with band energies (12 atoms, 25 k-points, bands at 55 k-points): 14 s on 16 vCPUs (Intel Xeon).", "Our DFT code, r²SCAN+rVV10 single point with band energies (12 atoms, 25 k-points, bands at 5 k-points): 13 s on 4 vCPUs (Intel Xeon).", "Our DFT code, r²SCAN+rVV10+SOC single point with band energies, 2 runs (12 atoms, 15 k-points): 7 s (bands at 9 k-points) and 8 s (with a search for the band edges over many further k-points) on 16 vCPUs (AMD EPYC).", "Together these used 16 vCPU-minutes."]}}